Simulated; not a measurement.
{"formula": "Co5GaS8", "space_group": "F-43m", "property": "Bader charges", "method": {"name": "r²SCAN, with Bader's analysis of the density", "program": "our DFT code", "known_error": "In our tests on over 100 crystals, our DFT code's and VASP's mean charges of an element differed by 0.01 e in the median, and by about 0.3 e at most, in perchlorates, where our DFT code's match a calculation with all the electrons."}, "notes": ["Sites are numbered by element in the order of the structure's list, and are given only where an element's atoms differ by 0.05 e or more.", "A Bader charge is not an oxidation state: in a salt it's usually smaller, and in an alloy it also counts how the atoms share the space.", "Our own script averages the atoms' charges, and gives any maximum of the density on a bond between two like atoms of a non-metal or metalloid to those atoms.", "The remaining notes are on the crystal's structure and ground state.", "r²SCAN's large moments can open a gap in a chalcogenide or pnictide of Fe, Co or Ni that is really a metal, as FeSe is, though a real gap may also be over twice as wide.", "r²SCAN can choose the wrong magnetic order, or give one to a crystal that really has none."], "caution": "The crystal's structure or ground state is in some doubt; see the notes after the results.", "structure": {"cell": {"a": 9.525}, "sites": [["Co", "4a", 0, 0, 0], ["Co", "16e", 0.6275, 0.6275, 0.6275], ["Ga", "4c", 0.25, 0.25, 0.25], ["S", "16e", 0.3887, 0.3887, 0.3887], ["S", "16e", 0.8626, 0.8626, 0.8626]], "relaxed_in": "r²SCAN", "starting_structure": "a calculated one from the Alexandria database"}, "values": {"mean_charges_e": {"Co": 0.8, "Ga": 1.25, "S": -0.66}, "charges_of_unlike_sites_e": {"Co1": 0.76, "Co2": 0.81, "S1": -0.7, "S2": -0.62}, "mean_basin_volumes_Å3": {"Co": 10.0, "Ga": 12.8, "S": 19.2}}, "ground_state": {"method": "r²SCAN", "program": "our DFT code", "energy_above_hull_meV_per_atom": 20, "magnetic_order": "antiferromagnetic"}, "notes_on_the_results": {"notes": ["The remaining notes are on the crystal's structure and ground state.", "The Co ions lie on a symmetry axis and, by a rough count from the net moment, may have their d level partly filled. Uniform strains that split it led to no clearly lower state, but no run started from a Jahn–Teller distortion that alternates from ion to ion. So r²SCAN could have missed a gap that needs such a distortion, or an order of the orbitals or charges.", "In its magnetic order, a distortion strains the crystal by up to 0.6% and shifts atoms by up to 0.04 Å, which is averaged out in the structure that is given."]}, "run_times": {"this_property": ["Our DFT code, r²SCAN single point with Bader charges (28 atoms, 256 k-points, spin-polarised): 89 s on 16 vCPUs (AMD EPYC)."]}}